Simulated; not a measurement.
{"formula": "Mg2RhZn", "space_group": "Pm", "property": "Bader charges", "method": {"name": "r²SCAN, with Bader's analysis of the density", "program": "our DFT code", "known_error": "In our tests on over 100 crystals, our DFT code's and VASP's mean charges of an element differed by 0.01 e in the median, and by about 0.3 e at most, in perchlorates, where our DFT code's match a calculation with all the electrons."}, "notes": ["Sites are numbered by element in the order of the structure's list, and are given only where an element's atoms differ by 0.05 e or more.", "A Bader charge is not an oxidation state: in a salt it's usually smaller, and in an alloy it also counts how the atoms share the space.", "Our own script averages the atoms' charges, and gives any maximum of the density on a bond between two like atoms of a non-metal or metalloid to those atoms.", "Electrons between the atoms, as in an electride, count as an atom's unless the density has a maximum there."], "caution": "The crystal's structure or ground state is in some doubt; see the notes after the results.", "values": {"mean_charges_e": {"Mg": 1.54, "Rh": -2.3, "Zn": -0.79}, "charges_of_unlike_sites_e": {"Zn1": -0.98, "Zn2": -0.6}, "mean_basin_volumes_Å3": {"Mg": 5.9, "Rh": 30.4, "Zn": 21.0}}, "structure": {"cell": {"a": 5.253, "b": 4.429, "c": 5.48, "beta": 97.44}, "sites": [["Mg", "1a", 0, 0, 0], ["Mg", "1a", 0.4604, 0, 0.7186], ["Mg", "1b", 0.2277, 0.5, 0.4136], ["Mg", "1b", 0.7257, 0.5, 0.1886], ["Rh", "1a", 0.9337, 0, 0.498], ["Rh", "1b", 0.2624, 0.5, 0.9127], ["Zn", "1a", 0.4681, 0, 0.2186], ["Zn", "1b", 0.7909, 0.5, 0.6974]], "relaxed_in": "r²SCAN", "starting_structure": "a calculated one from the Alexandria database"}, "ground_state": {"method": "r²SCAN", "program": "our DFT code", "energy_above_hull_meV_per_atom": 49, "magnetic_order": "none"}, "notes_on_the_results": {"notes": ["The remaining notes are on the crystal's structure and ground state.", "The crystal lies 49 meV per atom above another structure of this formula, one from OQMD in space group Cmcm."]}, "run_times": {"this_property": ["Our DFT code, r²SCAN single point with Bader charges (8 atoms, 672 k-points): 15 s on 16 vCPUs (Intel Xeon)."]}}